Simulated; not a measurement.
{"property": "hyperfine couplings of a paramagnetic defect, as ESR and ENDOR would see them", "host": "α-quartz SiO₂", "formula": "SiO2", "defect": "B on a site of Si next to S on a site of O", "symbol": "B_Si–S_O", "charge": 2, "spin_S": "1/2", "method": "Every coupling is calculated by DFT, and not measured, in the plane-wave PAW program VASP 6.6.1 (a patched build), with the tensors as in Szász, Hornos, Marsman and Gali (Phys. Rev. B 88, 075202). Each is under its method's name: the screened hybrid HSE06; DD-PBE0, an unscreened hybrid with a share of 1/ε∞ = 0.417 of exact exchange (with ε∞ from r²SCAN in our DFT code); the meta-GGA r²SCAN; or the GGA PBEsol. With less exact exchange a trapped carrier tends to spread further. The cell has 144 sites, on r²SCAN's lattice from our DFT code, with the Γ point alone, a cutoff of 400 eV and the PAW files B, O, S_GW and Si_GW. The starting structure and the spin came from an earlier search over sites, shapes and spins, in r²SCAN and HSE06 in our DFT code. HSE06 relaxed it at that spin, aiming at forces under 0.05 eV/Å. Each method was then made self-consistent at that one structure and spin, from HSE06's orbitals. The contact term includes VASP's perturbative term for the core's polarisation at B and O, which VASP finds with a GGA's potential in every method. It leaves out the frozen core's polarisation at S and Si. The calculation is scalar-relativistic, with no spin–orbit coupling, and so has no g shift and no orbital term. It has no vibrations either. Nuclear spins, moments and abundances are from EasySpin's table, after Stone (IAEA INDC(NDS)-0658 and 0650).", "lab_check": "For nuclei other than transition-metal guests' own, the method passed its check against 73 measured couplings of 45 centres: HSE06's median error in a coupling's size was 7%, with 65 within 30%. DD-PBE0's was 7%, r²SCAN's 10% and PBEsol's 19%. HSE06's median error in 16 measured quadrupole couplings' sizes was 8%, and 58 of 71 centres had the point group of their source's model. Signs weren't checked, and many of the measured values were read from abstracts or from others' tables. Another 8 measured centres have no finished calculation.", "known_error": "In tests in HSE06 on a few centres, the largest coupling of the atom with the most spin changed by up to 7% in a cell twice as large (5 centres, in SiC, AlN, Si₃N₄ and HfO₂), by up to 3% with a higher cutoff and finer grids (9 centres), and by under 1% when relaxed further (10). In the first two of those tests, weaker couplings changed by up to 11% and 6%. All of those were at the Γ point. For five more centres in smaller cells of InGaZnO₄, In₂O₃ and ZnO, three of them at a mean-value point, the higher cutoff and finer grids changed none by over 4%. In narrower gaps the spin reaches further, and the errors are larger: for Se⁺ in Si, in PBEsol, 512 sites on a mesh changed the nearest Si's coupling by about 20%, and a weaker one by over a factor of two. Each PAW file was tested on a few small radicals or free ions, against all-electron X2C in PySCF in the same functional, with the coupling's operator by our own code. Each isotope below has VASP's error in a for the worst test with s-like spin, and for the worst with pure p or d spin, whose a comes from polarisation alone, where there was such a test. Those errors are percentages of the all-electron HSE06 value, and a positive one lies on the side away from zero. With p or d spin, much of r²SCAN's and PBEsol's difference from HSE06 in a is this error in the core's treatment, so b and the atoms' spins compare the functionals more fairly. The field gradients weren't tested in that way. Quadrupole couplings of B, Zn, Ga, Ge and In may be somewhat off. Searching 61 defects again, with three times the random moves, found a lower state at 7 of their 183 stable charges (4%).", "definitions": "Couplings are for H = S·A·I, with the state's whole spin S, and include the sign of the isotope's magnetic moment. The isotropic part a is the contact term. The axial part b is half of the dipolar principal value of largest size, so an axial tensor has a + 2b along its axis and a − b across it. At g = 2, 28.0 MHz splits a line by 1 mT. Vzz is the electric field gradient's principal value of largest size, and η is |Vxx − Vyy|/|Vzz|. In the methods other than HSE06, b and Vzz are from the principal values whose axes lie nearest to HSE06's. An atom's spin is the net spin, in electrons, of all the space that is nearer to it than to any other atom, so a vacancy's is shared among its neighbours. The parts by angular momentum are those within its PAW sphere, which misses much of a diffuse orbital and can take in some of a neighbour's. Places are in Å from the defect's middle. They and the axes are in the Cartesian frame of the primitive cell below. A small v is a vacancy.", "structure_in_HSE06": {"in_words": "One S lies between the sites, with 1 O at 1.58 Å and 1 Si at 2.36 Å. One B lies between the sites, with 3 O at 1.32 to 1.52 Å. A 4-fold site of Si is empty, 1.56 Å from the S and 2.04 Å from the B. A 2-fold site of O is empty, 1.04 Å from the S and 3.38 Å from the B. The two empty sites are 1.62 Å apart. Those two atoms are 3.53 Å apart.", "atoms_as_element_x_y_z_spin": ["S -0.47 -1.25 0.27 0.72", "B 1.30 1.66 -0.64 0.00", "O 0.06 1.73 -1.11 0.00", "O 1.72 0.75 0.23 0.02", "O 2.32 2.69 -1.12 0.00", "Si -2.41 -0.33 1.25 0.00", "O -0.29 -1.29 -1.30 0.18", "O -1.99 0.82 2.27 0.01"]}, "spin_on_all_atoms_by_element": {"HSE06": {"B": 0.0, "O": 0.28, "S": 0.72, "Si": 0.0}, "DD-PBE0": {"B": 0.0, "O": 0.26, "S": 0.75, "Si": 0.0}, "r²SCAN": {"B": 0.0, "O": 0.3, "S": 0.7, "Si": 0.0}, "PBEsol": {"B": 0.0, "O": 0.32, "S": 0.67, "Si": 0.01}}, "isotopes": {"³³S": {"I": "3/2", "γ/2π_MHz/T": 3.272, "Q_barn": -0.0678, "natural_abundance_percent": 0.76, "tests_on_radicals": {"with s-like spin": {"all_electron_a_in_HSE06_MHz": 230, "VASP's_error_percent": {"HSE06": 1, "r²SCAN": -3, "PBEsol": 3}}, "with pure p spin": {"all_electron_a_in_HSE06_MHz": 34.3, "VASP's_error_percent": {"HSE06": -1, "r²SCAN": -18, "PBEsol": 18}}, "VASP's_error_in_b_in_HSE06_percent": 0}}, "¹¹B": {"I": "3/2", "γ/2π_MHz/T": 13.663, "Q_barn": 0.04059, "natural_abundance_percent": 80.1, "tests_on_radicals": {"with s-like spin": {"all_electron_a_in_HSE06_MHz": 375, "VASP's_error_percent": {"HSE06": 1, "r²SCAN": 2, "PBEsol": 4}}, "with pure p spin": {"all_electron_a_in_HSE06_MHz": -22.0, "VASP's_error_percent": {"HSE06": 99, "r²SCAN": -81, "PBEsol": 5}}, "VASP's_error_in_b_in_HSE06_percent": 2}}, "¹⁷O": {"I": "5/2", "γ/2π_MHz/T": -5.774, "Q_barn": -0.0256, "natural_abundance_percent": 0.038, "tests_on_radicals": {"with s-like spin": {"all_electron_a_in_HSE06_MHz": -275, "VASP's_error_percent": {"HSE06": 3, "r²SCAN": 15, "PBEsol": 6}}, "with pure p spin": {"all_electron_a_in_HSE06_MHz": -58.8, "VASP's_error_percent": {"HSE06": 5, "r²SCAN": 69, "PBEsol": 19}}, "VASP's_error_in_b_in_HSE06_percent": 2}}, "²⁹Si": {"I": "1/2", "γ/2π_MHz/T": -8.465, "natural_abundance_percent": 4.6832, "tests_on_radicals": {"with s-like spin": {"all_electron_a_in_HSE06_MHz": -416, "VASP's_error_percent": {"HSE06": 1, "r²SCAN": -5, "PBEsol": 2}}, "with pure p spin": {"all_electron_a_in_HSE06_MHz": -145, "VASP's_error_percent": {"HSE06": 3, "r²SCAN": -15, "PBEsol": 8}}, "VASP's_error_in_b_in_HSE06_percent": -1}}}, "about_the_shells": "No symmetry was imposed on the runs. The approximate point group has those of the crystal's operations that keep the nearby atoms within 0.07 Å (0.2 Å in a flexible network, if its bonds match), and the main spins and their couplings within 15%, in HSE06 or on a mesh if one was run. Spins and tensors are averaged over it, since the supercell and its k-point often have less symmetry than the defect. Where they split like nuclei by more than that, the group found is too low. A shell is the nuclei of one element that lie about as far from the defect's middle and whose principal values match within about 5% of the largest, by symmetry or by chance. Its values are their mean, and its place, neighbours and axis are those of one of them. Only the defect's own atoms, those with the most spin and the most strongly coupled are given, and none that lies nearly as close to the defect's image in the next cell. The values are for one frozen structure, whose spin can be gathered on fewer atoms than ESR finds. A real centre that hops or tunnels between like distortions shows their average, and one on another of the host's sites may differ.", "approximate_point_group": "C1", "shells": [{"nucleus": "³³S", "count": 1, "role": "the defect's own and the one with the most spin in HSE06", "place_Å": "-0.47 -1.25 0.27", "neighbours": "1 O at 1.58 Å and 1 Si at 2.36 Å", "spin_on_each_atom": {"HSE06": 0.721, "DD-PBE0": 0.746, "r²SCAN": 0.702, "PBEsol": 0.666}, "spin_in_its_sphere_in_HSE06": {"s": 0.018, "p": 0.461, "d": 0.006}, "isotropic_a_MHz": {"HSE06": 34.0, "DD-PBE0": 47.9, "r²SCAN": 71.8, "PBEsol": 20.7}, "axial_b_MHz": {"HSE06": 79.9, "DD-PBE0": 82.8, "r²SCAN": 77.9, "PBEsol": 73.2}, "principal_values_in_HSE06_MHz": [194, -49.3, -42.5], "axis_of_b_in_HSE06": "0.50 0.87 0.02", "quadrupole_coupling_eQVzz/h_MHz": {"HSE06": -36.4, "DD-PBE0": -36.0, "r²SCAN": -36.3, "PBEsol": -36.6}, "η_in_HSE06": 0.99}, {"nucleus": "¹¹B", "count": 1, "role": "the defect's own", "place_Å": "1.30 1.66 -0.64", "from_the_nearest_atom_with_the_most_spin_Å": 3.53, "neighbours": "3 O at 1.32 to 1.52 Å", "spin_on_each_atom": {"HSE06": 0.0, "DD-PBE0": 0.0, "r²SCAN": 0.0, "PBEsol": 0.0}, "isotropic_a_MHz": {"HSE06": -0.62, "DD-PBE0": -0.66, "r²SCAN": -0.83, "PBEsol": -0.58}, "core's_part_of_a_in_HSE06_MHz": 0.03, "axial_b_MHz": {"HSE06": 0.6, "DD-PBE0": 0.62, "r²SCAN": 0.6, "PBEsol": 0.58}, "principal_values_in_HSE06_MHz": [-1.35, -1.09, 0.59], "axis_of_b_in_HSE06": "0.47 0.83 -0.30", "quadrupole_coupling_eQVzz/h_MHz": {"HSE06": 3.08, "DD-PBE0": 3.23, "r²SCAN": 3.09, "PBEsol": 2.76}, "η_in_HSE06": 0.87}, {"nucleus": "¹⁷O", "count": 1, "place_Å": "-0.29 -1.29 -1.30", "from_the_nearest_atom_with_the_most_spin_Å": 1.58, "neighbours": "1 S at 1.58 Å and 1 Si at 1.74 Å", "spin_on_each_atom": {"HSE06": 0.181, "DD-PBE0": 0.172, "r²SCAN": 0.187, "PBEsol": 0.191}, "spin_in_its_sphere_in_HSE06": {"s": 0.004, "p": 0.154}, "isotropic_a_MHz": {"HSE06": -23.0, "DD-PBE0": -30.0, "r²SCAN": -32.8, "PBEsol": -11.1}, "core's_part_of_a_in_HSE06_MHz": 27.5, "axial_b_MHz": {"HSE06": -33.2, "DD-PBE0": -32.1, "r²SCAN": -32.9, "PBEsol": -33.2}, "principal_values_in_HSE06_MHz": [-89.3, 10.6, 9.8], "axis_of_b_in_HSE06": "0.54 0.84 0.01", "quadrupole_coupling_eQVzz/h_MHz": {"HSE06": -9.67, "DD-PBE0": -9.99, "r²SCAN": -9.6, "PBEsol": -9.04}, "η_in_HSE06": 0.21}, {"nucleus": "¹⁷O", "count": 1, "place_Å": "-0.92 -4.05 0.24", "from_the_nearest_atom_with_the_most_spin_Å": 2.83, "neighbours": "2 Si at 1.62 Å", "spin_on_each_atom": {"HSE06": 0.031, "DD-PBE0": 0.028, "r²SCAN": 0.036, "PBEsol": 0.04}, "spin_in_its_sphere_in_HSE06": {"s": 0.002, "p": 0.021}, "isotropic_a_MHz": {"HSE06": -14.9, "DD-PBE0": -15.6, "r²SCAN": -17.4, "PBEsol": -13.7}, "core's_part_of_a_in_HSE06_MHz": 3.43, "axial_b_MHz": {"HSE06": -4.69, "DD-PBE0": -4.21, "r²SCAN": -5.59, "PBEsol": -5.88}, "principal_values_in_HSE06_MHz": [-24.3, -10.3, -10.2], "axis_of_b_in_HSE06": "0.03 1.00 0.08", "quadrupole_coupling_eQVzz/h_MHz": {"HSE06": -5.18, "DD-PBE0": -5.3, "r²SCAN": -4.91, "PBEsol": -4.83}, "η_in_HSE06": 0.29}, {"nucleus": "²⁹Si", "count": 1, "place_Å": "-2.41 -0.33 1.25", "from_the_nearest_atom_with_the_most_spin_Å": 2.36, "neighbours": "3 O at 1.58 to 1.60 Å and 1 S at 2.36 Å", "spin_on_each_atom": {"HSE06": -0.001, "DD-PBE0": -0.002, "r²SCAN": -0.004, "PBEsol": 0.002}, "spin_in_its_sphere_in_HSE06": {"s": -0.002, "p": -0.004}, "isotropic_a_MHz": {"HSE06": 19.6, "DD-PBE0": 20.5, "r²SCAN": 23.3, "PBEsol": 19.1}, "axial_b_MHz": {"HSE06": 0.76, "DD-PBE0": 0.88, "r²SCAN": 0.99, "PBEsol": 0.62}, "principal_values_in_HSE06_MHz": [21.1, 19.1, 18.5], "axis_of_b_in_HSE06": "0.84 -0.09 -0.53"}, {"nucleus": "¹⁷O", "count": 1, "place_Å": "1.72 0.75 0.23", "from_the_nearest_atom_with_the_most_spin_Å": 2.96, "neighbours": "1 B at 1.33 Å and 1 Si at 1.65 Å", "spin_on_each_atom": {"HSE06": 0.022, "DD-PBE0": 0.02, "r²SCAN": 0.024, "PBEsol": 0.026}, "spin_in_its_sphere_in_HSE06": {"s": 0.001, "p": 0.012}, "isotropic_a_MHz": {"HSE06": -8.01, "DD-PBE0": -8.46, "r²SCAN": -9.63, "PBEsol": -7.19}, "core's_part_of_a_in_HSE06_MHz": 2.05, "axial_b_MHz": {"HSE06": -2.89, "DD-PBE0": -2.65, "r²SCAN": -3.42, "PBEsol": -3.48}, "principal_values_in_HSE06_MHz": [-13.8, -5.18, -5.05], "axis_of_b_in_HSE06": "0.82 0.56 -0.14", "quadrupole_coupling_eQVzz/h_MHz": {"HSE06": -6.15, "DD-PBE0": -6.29, "r²SCAN": -5.94, "PBEsol": -5.72}, "η_in_HSE06": 0.52}, {"nucleus": "¹⁷O", "count": 1, "place_Å": "-2.81 -1.66 2.05", "from_the_nearest_atom_with_the_most_spin_Å": 2.97, "neighbours": "2 Si at 1.60 to 1.65 Å", "spin_on_each_atom": {"HSE06": 0.013, "DD-PBE0": 0.012, "r²SCAN": 0.015, "PBEsol": 0.017}, "spin_in_its_sphere_in_HSE06": {"s": 0.001, "p": 0.008}, "isotropic_a_MHz": {"HSE06": -9.4, "DD-PBE0": -8.98, "r²SCAN": -10.7, "PBEsol": -10.2}, "core's_part_of_a_in_HSE06_MHz": 1.17, "axial_b_MHz": {"HSE06": -2.02, "DD-PBE0": -1.82, "r²SCAN": -2.4, "PBEsol": -2.52}, "principal_values_in_HSE06_MHz": [-13.4, -7.46, -7.31], "axis_of_b_in_HSE06": "-0.65 0.36 0.67", "quadrupole_coupling_eQVzz/h_MHz": {"HSE06": -5.65, "DD-PBE0": -5.76, "r²SCAN": -5.39, "PBEsol": -5.3}, "η_in_HSE06": 0.3}, {"nucleus": "¹⁷O", "count": 1, "place_Å": "0.07 -3.44 -2.80", "from_the_nearest_atom_with_the_most_spin_Å": 3.81, "neighbours": "2 Si at 1.59 to 1.63 Å", "spin_on_each_atom": {"HSE06": 0.004, "DD-PBE0": 0.003, "r²SCAN": 0.004, "PBEsol": 0.006}, "spin_in_its_sphere_in_HSE06": {"p": 0.003}, "isotropic_a_MHz": {"HSE06": -3.39, "DD-PBE0": -2.86, "r²SCAN": -4.22, "PBEsol": -4.39}, "core's_part_of_a_in_HSE06_MHz": 0.4, "axial_b_MHz": {"HSE06": -0.75, "DD-PBE0": -0.62, "r²SCAN": -0.9, "PBEsol": -1.07}, "principal_values_in_HSE06_MHz": [-4.88, -2.68, -2.6], "axis_of_b_in_HSE06": "-0.49 0.64 0.59", "quadrupole_coupling_eQVzz/h_MHz": {"HSE06": -5.6, "DD-PBE0": -5.69, "r²SCAN": -5.35, "PBEsol": -5.31}, "η_in_HSE06": 0.22}], "agreement_between_methods": {"about": "Each is against HSE06. The overlap is 1 − Σ|s − s′|/Σ(|s| + |s′|) over all atoms, and is 1 where their spins are the same. The counts and the mean are over the shells above that have a principal value of 5 MHz or more in HSE06, and the mean is of the changes' sizes, in the principal value whose axis lies nearest to that of HSE06's largest.", "DD-PBE0": {"overlap_of_the_atoms'_spins": 0.98, "shells_with_the_same_sign_of_a": "6 of 6", "same_strongest_shell": true, "mean_change_in_the_largest_principal_value_percent": 5}, "r²SCAN": {"overlap_of_the_atoms'_spins": 0.98, "shells_with_the_same_sign_of_a": "6 of 6", "same_strongest_shell": true, "mean_change_in_the_largest_principal_value_percent": 17}, "PBEsol": {"overlap_of_the_atoms'_spins": 0.95, "shells_with_the_same_sign_of_a": "6 of 6", "same_strongest_shell": true, "mean_change_in_the_largest_principal_value_percent": 9}}, "host_crystal": {"space_group": "P3_221", "primitive_cell_Å": ["4.9192 0.0000 0.0000", "-2.4596 4.2602 0.0000", "0.0000 0.0000 5.4160"], "supercell_matrix": [[-2, 1, 0], [-2, -3, 0], [2, 1, 2]], "nearest_image_Å": 13}, "run_times": ["a rough start in PBEsol or PBEsol+U, an HSE06 relaxation, and the couplings in HSE06 and then in the three other methods, in VASP (144 atoms): 3,875 s on 16 vCPUs (AMD EPYC)."]}